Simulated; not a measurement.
{"formula": "Sr2HgBiP", "space_group": "P2_1/m", "property": "relaxed structure and formation energy", "method": {"name": "r²SCAN+rVV10", "program": "our DFT code"}, "notes": ["A learned potential took the relaxation's first steps, and DFT finished it. No distortion of lower symmetry was looked for, except any that an order of spins or orbitals brings, so the crystal may be unstable against one.", "The values with spin–orbit coupling rest on a further run, with no atom moved. All the others leave it out. In our tests on six compounds, our DFT code and VASP differed by 0.01 eV per atom on average in the coupling's effect on the formation energy.", "The hull is built from a list of measured and predicted phases of these elements, in the same method. Most of those were relaxed by a learned potential and then loosely by DFT, which in a few left the potential's cell as it was.", "Without spin–orbit coupling, which lowers free atoms of Tl, Pb, Bi and Po, the cohesive energy is too high.", "A label such as Sr1 counts that element's sites, in the structure's order.", "Our list of phases has no other structure of this formula, so none was compared."], "caution": "Some of these results are doubtful; see the notes after them.", "values": {"formation_energy_eV_per_atom": -0.914, "energy_above_hull_meV_per_atom": 16, "cohesive_energy_eV_per_atom": 3.06, "band_gap_eV": 0.0, "states_at_fermi_level_per_eV_per_atom": 0.002, "unenhanced_sommerfeld_coefficient_mJ_per_K2_per_mol_of_atoms": 0.004, "density_g_per_cm3": 6.34, "volume_Å3_per_atom": 32.26, "magnetic_order": "none", "formation_energy_with_spin_orbit_eV_per_atom": -0.927, "band_gap_with_spin_orbit_eV": 0.0, "states_at_fermi_level_with_spin_orbit_per_eV_per_atom": 0.002, "dimensions_of_bonding": 3, "is_polar": false, "nearest_neighbours_Å": {"Hg–P": 2.45, "Hg–Bi": 2.88, "Sr–P": 2.93}, "neighbours": {"Sr1": "2 P at 3.02 Å (98° apart), 1 Hg at 3.50 Å and 3 Bi (2 at 3.56 and 1 at 3.59 Å)", "Sr2": "3 P (1 at 2.93 and 2 at 3.08 Å) and 2 Bi at 3.59 Å [SrP₃, with angles of 89 and 96°; 1 more Bi at 4.22 Å]", "Hg": "1 P at 2.45 Å and 2 Bi at 2.88 Å", "Bi": "2 Hg at 2.88 Å (105° apart) and 5 Sr (2 at 3.56 and 3 at 3.59 Å) [1 more Sr at 4.22 Å]", "P": "1 Hg at 2.45 Å and 5 Sr (1 at 2.93, 2 at 3.02 and 2 at 3.08 Å) [PHgSr₅ octahedron, angles 81 to 102°]"}, "shortest_distances_of_other_pairs_Å": {"Sr–Sr": 3.98}, "lowest_mixture_of_other_formulas": [{"formula": "Sr3Hg4Bi2", "space_group": "C2/m", "share_of_atoms": 0.321, "formation_energy_eV_per_atom": -0.699, "structure_is_from": "OQMD"}, {"formula": "Sr9Hg4Bi9", "space_group": "Pbam", "share_of_atoms": 0.314, "formation_energy_eV_per_atom": -0.865, "structure_is_by_analogy": true}, {"formula": "Sr3P4", "space_group": "Fdd2", "share_of_atoms": 0.25, "formation_energy_eV_per_atom": -1.16, "structure_is_from": "the Materials Project"}, {"formula": "SrP", "space_group": "P-62m", "share_of_atoms": 0.114, "formation_energy_eV_per_atom": -1.258, "structure_is_from": "the Materials Project"}], "energy_above_that_mixture_meV_per_atom": 16}, "structure": {"cell": {"a": 7.881, "b": 4.576, "c": 9.318, "beta": 106.24}, "sites": [["Sr", "2e", 0.1892, 0.25, 0.3948], ["Sr", "2e", 0.2196, 0.25, 0.9758], ["Hg", "2e", 0.5156, 0.25, 0.7376], ["Bi", "2e", 0.7154, 0.25, 0.3005], ["P", "2e", 0.8398, 0.25, 0.8223]], "relaxed_in": "r²SCAN+rVV10", "before_relaxation": {"source": "a calculated one from the Alexandria database", "space_group": "P2_1/m", "cell": {"a": 8.051, "b": 4.605, "c": 9.469, "beta": 106.52}, "sites": [["Sr", "2e", 0.1891, 0.25, 0.3917], ["Sr", "2e", 0.2119, 0.25, 0.9728], ["Hg", "2e", 0.5121, 0.25, 0.7409], ["Bi", "2e", 0.722, 0.25, 0.3031], ["P", "2e", 0.8354, 0.25, 0.8234]]}}, "notes_on_the_results": {"notes": ["The states at the Fermi level are averaged over about 0.1 eV. The mesh of k-points doesn't resolve so few, so they and the Sommerfeld coefficient are only rough.", "Through its 2 P, Sr1 shares an edge with 1 Sr, and corners with 6 Sr (Sr–P–Sr 98 to 167°). Through its 3 P, Sr2 shares edges with 3 Sr, and corners with 6 Sr (Sr–P–Sr 96 to 167°). That count leaves out Hg and Bi.", "The formation energy is relative to fcc Sr (ferromagnetic in r²SCAN+rVV10, unlike the real metal; the moments lower that metal by about 8 meV per Sr atom), solid Hg, rhombohedral Bi and black P (measured enthalpies usually start from red P or else from white P, which lies higher).", "No moments survive from a start with parallel spins.", "Any gap is under 0.05 eV, as the valence and conduction bands touch or nearly do.", "With spin–orbit coupling any gap is at most 0.04 eV.", "Its bands, in r²SCAN+rVV10, touch or overlap only slightly, and that functional can close a real gap."], "on_the_method": {"known_error": "On compounds with a large volume per atom in our tests, it missed measured formation enthalpies by 0.06 eV per atom and volumes by 1.7% on average. Its competing phases and elements may have used any of our builds. Put on one zero, their energies agreed within 0.13 meV per atom in nine of ten, but about one magnetic run in fifty ended in another state."}}, "run_times": {"relaxation_and_ground_state": ["The learned potential PET-MAD, first guess at the structure, which DFT may not use (10 atoms): 13 s on 4 vCPUs (AMD EPYC).", "Our DFT code, r²SCAN+rVV10 single point, 2 runs (10 atoms): 27 s (100 k-points, light settings) and 31 s (32 k-points, spin-polarised) on 4 vCPUs (Intel Xeon).", "Our DFT code, r²SCAN+rVV10 single point, 2 runs (10 atoms): 10 s (100 k-points, spin-polarised, light settings) and 20 s (280 k-points) on 16 vCPUs (Intel Xeon).", "Our DFT code, r²SCAN+rVV10 relaxation (10 atoms, 120 k-points, 7 steps): 35 s on 16 vCPUs (Intel Xeon).", "Our DFT code, r²SCAN+rVV10 single point with band energies, 2 runs (10 atoms, 140 k-points): 8 s (bands at 5 k-points) and 23 s (bands at 213 k-points) on 16 vCPUs.", "Our DFT code, r²SCAN+rVV10 single point with density of states (10 atoms, 72 k-points, 576-point k-mesh for the density of states): 23 s on 16 vCPUs (Intel Xeon).", "Our DFT code, r²SCAN+rVV10+SOC single point with density of states (10 atoms, 72 k-points, 576-point k-mesh for the density of states): 97 s on 16 vCPUs (AMD EPYC).", "Our DFT code, r²SCAN+rVV10+SOC single point with band energies (10 atoms, 72 k-points, bands at 13 k-points): 23 s on 16 vCPUs (Intel Xeon).", "Together these used 68 vCPU-minutes."]}}